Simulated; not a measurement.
{"series": "The Σ11 (441)/(-2-25)[1-10] asymmetric tilt boundary in fcc crystals", "what_changes": "the crystal", "about": "These values are gathered from the members' own records, and the series may have further members that aren't given here. A pair of members is compared in the methods that have both. The methods disagree on it if two put it in opposite orders, each by more than any stated margin, and it's otherwise too close to tell if one is within that margin. Signs are counted likewise. A percentage is null where the mean size is within the margin. Agreement between methods doesn't show that they're right.", "quantities": [{"quantity": "the boundary's energy, in J/m²", "methods_and_checks": [{"for": ["Ag", "Al", "Au", "Cu", "Ir", "Rh"], "about": "DFT at 0 K in the DFT code, on the lowest form that a search with potentials found, but for any that was set aside. r²SCAN relaxed it, and PBEsol and RPBE are single points, scaled to their own bulk volumes. The parted faces keep the boundary's repeat, with no larger reconstruction, and may keep part of the boundary. This sort missed its lab check, of clean boundaries in metals. The median of three of our higher-energy boundaries stood for a polycrystal. The energies were measured hot, and ours are at 0 K. Works of separation are unchecked."}, {"for": ["Pd", "Pt"], "about": "DFT at 0 K in the DFT code, on the lowest form that a search with potentials found, but for any that was set aside. The parted faces keep the boundary's repeat, with no larger reconstruction, and may keep part of the boundary. This sort missed its lab check, of clean boundaries in metals. The median of three of our higher-energy boundaries stood for a polycrystal. The energies were measured hot, and ours are at 0 K. Works of separation are unchecked."}], "members": [{"member": "Ag", "note": "A lower candidate was set aside, since its grains had distorted to their middles or its relaxation hadn't ended. With all its atoms free, the cleaved cell's thin grains or its second boundary changed, and r²SCAN's work of separation was 1.62 J/m². So the half of it around that boundary was held, which can leave the work a few per cent high. The grains are distorted even in their middles (an atom's neighbours lie up to 0.24 Å from their places), so the two boundaries interact. ", "r²SCAN": 0.424, "PBEsol": 0.505, "RPBE": 0.337}, {"member": "Al", "note": "A lower candidate was set aside, since its grains had distorted to their middles or its relaxation hadn't ended. With all its atoms free, the cleaved cell's thin grains or its second boundary changed, and r²SCAN's work of separation was 1.61 J/m². So the half of it around that boundary was held, which can leave the work a few per cent high.", "r²SCAN": 0.535, "PBEsol": 0.454, "RPBE": 0.4}, {"member": "Au", "note": "A lower candidate was set aside, since its grains had distorted to their middles or its relaxation hadn't ended. With all its atoms free, the cleaved cell's thin grains or its second boundary changed, and r²SCAN's work of separation was 1.65 J/m². So the half of it around that boundary was held, which can leave the work a few per cent high. The grains are distorted even in their middles (an atom's neighbours lie up to 0.18 Å from their places), so the two boundaries interact. ", "r²SCAN": 0.321, "PBEsol": 0.422, "RPBE": 0.266}, {"member": "Cu", "note": "Few or none of the search's random starts led straight to this form, so a lower one may well exist. A lower candidate was set aside, since its grains had distorted to their middles or its relaxation hadn't ended. With all its atoms free, the cleaved cell's thin grains or its second boundary changed, and r²SCAN's work of separation was 2.79 J/m². So the half of it around that boundary was held, which can leave the work a few per cent high. The grains are distorted even in their middles (an atom's neighbours lie up to 0.31 Å from their places), so the two boundaries interact. ", "r²SCAN": 0.736, "PBEsol": 0.758, "RPBE": 0.598}, {"member": "Ir", "r²SCAN": 1.451, "PBEsol": 1.563, "RPBE": 1.322}, {"member": "Pd"}, {"member": "Pt"}, {"member": "Rh", "note": "Few or none of the search's random starts led straight to this form, so a lower one may well exist. With all its atoms free, the cleaved cell's thin grains or its second boundary changed, and r²SCAN's work of separation was 3.86 J/m². So the half of it around that boundary was held, which can leave the work a few per cent high. The grains are distorted even in their middles (an atom's neighbours lie up to 0.20 Å from their places), so the two boundaries interact. ", "r²SCAN": 1.182, "PBEsol": 1.301, "RPBE": 1.061}]}, {"quantity": "the work of separation, in J/m²", "methods_and_checks": [{"for": ["Ag", "Al", "Au", "Cu", "Ir", "Rh"], "about": "DFT at 0 K in the DFT code, on the lowest form that a search with potentials found, but for any that was set aside. r²SCAN relaxed it, and PBEsol and RPBE are single points, scaled to their own bulk volumes. The parted faces keep the boundary's repeat, with no larger reconstruction, and may keep part of the boundary. This sort missed its lab check, of clean boundaries in metals. The median of three of our higher-energy boundaries stood for a polycrystal. The energies were measured hot, and ours are at 0 K. Works of separation are unchecked."}, {"for": ["Pd", "Pt"], "about": "DFT at 0 K in the DFT code, on the lowest form that a search with potentials found, but for any that was set aside. The parted faces keep the boundary's repeat, with no larger reconstruction, and may keep part of the boundary. This sort missed its lab check, of clean boundaries in metals. The median of three of our higher-energy boundaries stood for a polycrystal. The energies were measured hot, and ours are at 0 K. Works of separation are unchecked."}], "members": [{"member": "Ag", "note": "A lower candidate was set aside, since its grains had distorted to their middles or its relaxation hadn't ended. With all its atoms free, the cleaved cell's thin grains or its second boundary changed, and r²SCAN's work of separation was 1.62 J/m². So the half of it around that boundary was held, which can leave the work a few per cent high. The grains are distorted even in their middles (an atom's neighbours lie up to 0.24 Å from their places), so the two boundaries interact. ", "r²SCAN": 1.73, "PBEsol": 1.89, "RPBE": 1.0}, {"member": "Al", "note": "A lower candidate was set aside, since its grains had distorted to their middles or its relaxation hadn't ended. With all its atoms free, the cleaved cell's thin grains or its second boundary changed, and r²SCAN's work of separation was 1.61 J/m². So the half of it around that boundary was held, which can leave the work a few per cent high.", "r²SCAN": 1.67, "PBEsol": 1.82, "RPBE": 1.38}, {"member": "Au", "note": "A lower candidate was set aside, since its grains had distorted to their middles or its relaxation hadn't ended. With all its atoms free, the cleaved cell's thin grains or its second boundary changed, and r²SCAN's work of separation was 1.65 J/m². So the half of it around that boundary was held, which can leave the work a few per cent high. The grains are distorted even in their middles (an atom's neighbours lie up to 0.18 Å from their places), so the two boundaries interact. ", "r²SCAN": 1.71, "PBEsol": 1.93, "RPBE": 0.97}, {"member": "Cu", "note": "Few or none of the search's random starts led straight to this form, so a lower one may well exist. A lower candidate was set aside, since its grains had distorted to their middles or its relaxation hadn't ended. With all its atoms free, the cleaved cell's thin grains or its second boundary changed, and r²SCAN's work of separation was 2.79 J/m². So the half of it around that boundary was held, which can leave the work a few per cent high. The grains are distorted even in their middles (an atom's neighbours lie up to 0.31 Å from their places), so the two boundaries interact. ", "r²SCAN": 3.01, "PBEsol": 3.17, "RPBE": 2.12}, {"member": "Ir", "r²SCAN": 4.66, "PBEsol": 4.95, "RPBE": 3.77}, {"member": "Pd"}, {"member": "Pt"}, {"member": "Rh", "note": "Few or none of the search's random starts led straight to this form, so a lower one may well exist. With all its atoms free, the cleaved cell's thin grains or its second boundary changed, and r²SCAN's work of separation was 3.86 J/m². So the half of it around that boundary was held, which can leave the work a few per cent high. The grains are distorted even in their middles (an atom's neighbours lie up to 0.20 Å from their places), so the two boundaries interact. ", "r²SCAN": 4.11, "PBEsol": 4.45, "RPBE": 3.23}]}, {"quantity": "the excess volume, in Å³/Å²", "methods_and_checks": [{"for": ["Ag", "Al", "Au", "Cu", "Ir", "Rh"], "about": "DFT at 0 K in the DFT code, on the lowest form that a search with potentials found, but for any that was set aside. r²SCAN relaxed it, and PBEsol and RPBE are single points, scaled to their own bulk volumes. The parted faces keep the boundary's repeat, with no larger reconstruction, and may keep part of the boundary. This sort missed its lab check, of clean boundaries in metals. The median of three of our higher-energy boundaries stood for a polycrystal. The energies were measured hot, and ours are at 0 K. Works of separation are unchecked."}, {"for": ["Pd", "Pt"], "about": "DFT at 0 K in the DFT code, on the lowest form that a search with potentials found, but for any that was set aside. The parted faces keep the boundary's repeat, with no larger reconstruction, and may keep part of the boundary. This sort missed its lab check, of clean boundaries in metals. The median of three of our higher-energy boundaries stood for a polycrystal. The energies were measured hot, and ours are at 0 K. Works of separation are unchecked."}], "members": [{"member": "Ag", "note": "A lower candidate was set aside, since its grains had distorted to their middles or its relaxation hadn't ended. With all its atoms free, the cleaved cell's thin grains or its second boundary changed, and r²SCAN's work of separation was 1.62 J/m². So the half of it around that boundary was held, which can leave the work a few per cent high. The grains are distorted even in their middles (an atom's neighbours lie up to 0.24 Å from their places), so the two boundaries interact. ", "r²SCAN": 0.21}, {"member": "Al", "note": "A lower candidate was set aside, since its grains had distorted to their middles or its relaxation hadn't ended. With all its atoms free, the cleaved cell's thin grains or its second boundary changed, and r²SCAN's work of separation was 1.61 J/m². So the half of it around that boundary was held, which can leave the work a few per cent high.", "r²SCAN": 0.37}, {"member": "Au", "note": "A lower candidate was set aside, since its grains had distorted to their middles or its relaxation hadn't ended. With all its atoms free, the cleaved cell's thin grains or its second boundary changed, and r²SCAN's work of separation was 1.65 J/m². So the half of it around that boundary was held, which can leave the work a few per cent high. The grains are distorted even in their middles (an atom's neighbours lie up to 0.18 Å from their places), so the two boundaries interact. ", "r²SCAN": 0.24}, {"member": "Cu", "note": "Few or none of the search's random starts led straight to this form, so a lower one may well exist. A lower candidate was set aside, since its grains had distorted to their middles or its relaxation hadn't ended. With all its atoms free, the cleaved cell's thin grains or its second boundary changed, and r²SCAN's work of separation was 2.79 J/m². So the half of it around that boundary was held, which can leave the work a few per cent high. The grains are distorted even in their middles (an atom's neighbours lie up to 0.31 Å from their places), so the two boundaries interact. ", "r²SCAN": 0.14}, {"member": "Ir", "r²SCAN": 0.26}, {"member": "Pd"}, {"member": "Pt"}, {"member": "Rh", "note": "Few or none of the search's random starts led straight to this form, so a lower one may well exist. With all its atoms free, the cleaved cell's thin grains or its second boundary changed, and r²SCAN's work of separation was 3.86 J/m². So the half of it around that boundary was held, which can leave the work a few per cent high. The grains are distorted even in their middles (an atom's neighbours lie up to 0.20 Å from their places), so the two boundaries interact. ", "r²SCAN": 0.22}]}]}